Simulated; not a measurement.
{"formula": "BaSrCa2Te4", "space_group": "P2/m", "property": "refractive index and optical absorption", "method": {"name": "r²SCAN+rVV10 by independent particles, moved to HSE06's gap, without excitons, local fields, phonons or spin–orbit coupling", "program": "dft", "known_error": "In our tests on 54 crystals with direct gaps over 1.2 eV, it missed the refractive index measured below the gap by 3% on average, while Abbe numbers were about a quarter too high, and absorption near the edge was often only half the measured."}, "notes": ["If p, d or f levels of Te form a band edge, spin–orbit coupling mixes them, which can brighten a weak or forbidden transition, though not one that parity forbids.", "The onsets share the error of HSE06's gap. In our tests on 150 semiconductors to which it gave 1 to 4 eV, HSE06 missed the measured gap by 0.3 eV on average, and was up to about 1 eV too narrow in ionic ones.", "The remaining notes are on the crystal's structure and ground state.", "The gap in r²SCAN+rVV10 is typically 20 to 30% too narrow, by our tests.", "With spin–orbit coupling a gap in r²SCAN+rVV10 is usually too narrow, so it needn't be nearer the real one than the gap without."], "caution": "Some of these results are doubtful; see the notes after them.", "values": {"refractive_index_at_long_wavelengths": 2.39, "electronic_permittivity": 5.72, "refractive_index_at_589_nm": 2.58, "refractive_index_at_589_nm_by_polarisation": {"along b": 2.58, "at 9° from a": 2.58, "nearly perpendicular to the ab plane": 2.6}, "birefringence_at_long_wavelengths": 0.01, "birefringence_at_589_nm": 0.018, "abbe_number": null, "onset_of_direct_absorption_at_1_per_μm_eV": 3.03, "onset_above_band_gap_eV": 0.8, "onset_of_direct_absorption_at_10_per_μm_eV": 3.18, "direct_absorption_at_589_nm_per_μm": 0, "efficiency_of_an_ideal_solar_cell_0.5_μm_thick_by_direct_absorption_percent": 4.2}, "structure": {"cell": {"a": 8.077, "b": 4.66, "c": 8.091, "beta": 109.4}, "sites": [["Ba", "1a", 0, 0, 0], ["Sr", "1e", 0.5, 0.5, 0], ["Ca", "1f", 0, 0.5, 0.5], ["Ca", "1g", 0.5, 0, 0.5], ["Te", "2m", 0.2503, 0, 0.7331], ["Te", "2n", 0.2632, 0.5, 0.2716]], "relaxed_in": "r²SCAN+rVV10", "starting_structure": "a calculated one from the Alexandria database"}, "ground_state": {"method": "r²SCAN+rVV10", "program": "dft", "energy_above_hull_meV_per_atom": 22, "magnetic_order": "none"}, "notes_on_the_results": {"notes": ["Every transition is moved up by 0.38 eV, which makes the least direct gap 2.24 eV, as in HSE06. That is also its band gap, to within 0.02 eV.", "The transition across r²SCAN+rVV10's least direct gap, at Γ, is weak: its Kane energy 2|p|²/m is 0.05 eV, as a mean over polarisations. The first transition at that point whose mean Kane energy is 1 eV or more lies 0.83 eV higher.", "Direct absorption that is under 1 per μm, but can still matter in a thick piece, begins at the least direct gap of 2.24 eV.", "The polarisations' onsets lie close together: their spread, from where one reaches 1 per μm to where all do, is 0.06 eV.", "Up to 9 eV, the mean ε₂, smoothed, has a peak of 9.8 at 5.7 eV.", "The mean index rises by 0.1838 from 656 to 486 nm, for an Abbe number of 8.6, which doesn't count, since the crystal absorbs at or near those wavelengths.", "Sunlight (AM1.5G) offers 10.1 mA/cm² above the band gap of 2.23 eV, of which a film 500 nm thick on a mirror, with no reflection at its front, absorbs 2.4. With only the radiative loss of a perfect absorber with that gap, a film's efficiency would be 4.2%.", "Spin–orbit coupling, which is left out, narrows the least direct gap by 0.28 eV, and may move the onsets by as much. The absorption at 589 nm could then be much stronger."]}, "run_times": {"this_property": ["HSE06 single point with band energies (8 atoms, 45 k-points, bands at 2 k-points): 21 s on 16 vCPUs (AMD EPYC).", "r²SCAN+rVV10 single point with independent-particle optics, 2 runs (8 atoms, 54 k-points): 38 s (1 k-point for the optics, 37 empty bands) and 11 min (70 empty bands) on 4 vCPUs (AMD EPYC).", "Together these used 51 vCPU-minutes."]}}